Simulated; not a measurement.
{"formula": "CoSb2O6", "space_group": "P4_2/mnm", "property": "relaxed structure and ground state", "method": {"name": "HSEsol", "program": "dft", "in_general": "The crystal is relaxed with density functional theory in a plane-wave PAW code, using HSEsol, a hybrid of PBEsol with a quarter of exact exchange at short range, with spin. DFT starts from a learned potential's guess (PET-MAD or PET-OMat) where that lies near the starting structure, and from the starting structure too where the guess goes far. A few collinear magnetic orders are tried wherever a moment survives, and the relaxation keeps the starting symmetry unless such an order lowers it. All this is at 0 K, for perfectly ordered crystals, without zero-point energy, spin–orbit coupling, a Hubbard U or long-range dispersion forces. Here r²SCAN relaxes each crystal first and searches its magnetic orders. HSEsol then relaxes it again on a coarser k-mesh, and its energy is corrected to the usual mesh by the change that r²SCAN shows between the two. In HSE06, where we tested it, that leaves an error of about 2 meV per atom in an insulator, and up to 20 in a metal. Where both functionals give a crystal no moments and a gap of over 0.15 eV, and r²SCAN shows that the coarser mesh displaces its structure, that is corrected in the same way.", "caveats": ["The hcp Co that was compared keeps the crystal's symmetry. In our tests in HSE06, a state of its d orbitals with lower symmetry lay up to 0.11 eV per atom below that, though still above fcc Co.", "HSEsol keeps HSE06's screening length, which HSE06's authors chose partly by its agreement with 13 solids' measured band gaps, and this crystal may have been among them."]}, "notes": ["The hcp Co that was compared keeps the crystal's symmetry. In our tests in HSE06, a state of its d orbitals with lower symmetry lay up to 0.11 eV per atom below that, though still above fcc Co."], "caution": "Some of these results are doubtful; see the notes after them.", "values": {"volume_Å3_per_atom": 10.97, "density_g_per_cm3": 6.7, "formation_energy_eV_per_atom": -1.551, "band_gap_eV": 1.96, "least_direct_gap_eV": 1.96, "magnetic_order": "antiferromagnetic", "net_spin_moment_μB_per_formula_unit": 0.0, "largest_atomic_spin_moment_μB": 2.61}, "structure": {"cell": {"a": 4.626, "c": 9.228}, "sites": [["Co", "2a", 0, 0, 0], ["Sb", "4e", 0, 0, 0.3322], ["O", "4f", 0.3103, 0.3103, 0], ["O", "8j", 0.3011, 0.3011, 0.3268]], "relaxed_in": "HSEsol", "starting_structure": "a measured one from the Crystallography Open Database", "before_relaxation": {"space_group": "P4_2/mnm", "cell": {"a": 4.65, "c": 9.276}, "sites": [["Co", "2a", 0, 0, 0], ["Sb", "4e", 0, 0, 0.3358], ["O", "4f", 0.3082, 0.3082, 0], ["O", "8j", 0.3026, 0.3026, 0.3264]]}}, "measured": ["Measured at an unlisted temperature: a = 4.650 Å and c = 9.276 Å (Reimers et al., Journal of Solid State Chemistry 83, 20, 1989; COD 1530639). The relaxed volume is 1.5% smaller. In the measured cell, the relaxed fractional coordinates put every atom within 0.04 Å of its measured place."], "notes_on_the_results": {"notes": ["Relaxed CoSb₂O₆: space group P4_2/mnm, 18 atoms in the primitive cell, 10.97 Å³ per atom, 6.70 g/cm³", "Neighbours: Co has 6 O (2 at 2.03 and 4 at 2.06 Å) [CoO₆ octahedron, angles 78 to 102°]. Sb has 6 O (2 at 1.96, 2 at 1.97 and 2 at 1.98 Å) [SbO₆ octahedron, angles 77 to 100°]. O1 has 2 Sb at 1.98 Å and 1 Co at 2.03 Å. O2 has 2 Sb at 1.96 and 1.97 Å and 1 Co at 2.06 Å. The shortest Co–Sb distance is 3.07 Å and Sb–Sb 3.10 Å.", "Formation energy: −1.551 eV per atom, from ferromagnetic fcc Co (space group Fm-3m; HSEsol puts this form 172 meV per atom lower than hcp Co), rhombohedral Sb (space group R-3m) and O₂ molecules.", "Magnetism: antiferromagnetic, with no net moment. Spins are opposed in half of the Co–Co pairs at 4.63 Å and in half at 5.66 Å. The spins form (100) layers 2.3 Å apart, two up and two down. The moments within atomic spheres, whose radii are about 0.4 of each atom's shortest bond and so grow with it, are Co ±2.61, O1 ±0.03, O2 ±0.03 μB. r²SCAN searched the magnetic orders from six collinear starts, and its best with opposed spins was then relaxed in HSEsol, as were parallel spins. In HSEsol it lies 3.7 meV per Co below them. In r²SCAN itself, the best order with opposed spins lies 6.3 meV per Co below parallel spins.", "r²SCAN had relaxed the crystal to 11.26 Å³ per atom.", "The first relaxation, in r²SCAN, ended with no gap, so HSEsol was also started from the starting structure. That start ended within 4 meV per atom of the first, which is too near to rank them on these k-meshes. The first one's result is given.", "Band gap (HSEsol): 1.96 eV, direct. That is in the zone of the magnetic cell, which is twice as large as the crystal's primitive cell and folds its bands. On this structure r²SCAN's gap is 0.39 eV, and direct."]}, "run_times": {"this_calculation": ["r²SCAN single point, 17 runs: from 7 s (18 atoms, 64 k-points, spin-polarised) to 1.8 min (36 atoms, 64 k-points, spin-polarised, light settings) on 4 vCPUs, summing to 6.3 min.", "r²SCAN single point, 13 runs (spin-polarised): from 13 s (36 atoms, 32 k-points) to 2.1 min (36 atoms, 90 k-points) on 16 vCPUs, summing to 7.1 min.", "r²SCAN relaxation (18 atoms, 192 k-points, spin-polarised, 5 steps): 62 s on 4 vCPUs (Intel Xeon Platinum 8175M).", "r²SCAN+U single point, 12 runs: from 8 s (18 atoms, 54 k-points, spin-polarised, light settings) to 44 s (18 atoms, 192 k-points, spin-polarised) on 4 vCPUs, summing to 5.0 min.", "r²SCAN+U single point, 4 runs (36 atoms, spin-polarised): from 15 s (32 k-points, light settings) to 83 s (96 k-points) on 16 vCPUs (Intel Xeon), summing to 2.3 min.", "r²SCAN+U search for the lowest filling of the orbitals, 2 runs (spin-polarised, light settings): 35 s (36 atoms, 8 k-points) and 40 s (18 atoms, 16 k-points) on 4 vCPUs.", "HSEsol single point, 4 runs (36 atoms, 32 k-points, spin-polarised): 6.2 to 11 min each on 32 vCPUs, summing to 36 min.", "HSEsol single point, 5 runs (spin-polarised): from 98 s (18 atoms, 64 k-points) to 7.7 min (36 atoms, 45 k-points) on 16 vCPUs, summing to 21 min.", "PBEsol+U single point, 8 runs (spin-polarised): from 6 s (18 atoms, 18 k-points) to 36 s (36 atoms, 8 k-points) on 4 vCPUs, summing to 2.1 min.", "PBEsol+U search for the lowest filling of the orbitals, 4 runs (spin-polarised, light settings): from 14 s (18 atoms, 18 k-points) to 1.9 min (36 atoms, 8 k-points) on 4 vCPUs, summing to 3.5 min.", "HSEsol relaxation, 2 runs (36 atoms, 32 k-points, spin-polarised, 6 steps): 35 to 79 min each on 32 vCPUs.", "HSEsol relaxation, 2 runs (18 atoms, 64 k-points, spin-polarised): 5.6 min (5 steps) and 9.0 min (6 steps) on 16 vCPUs (AMD EPYC).", "r²SCAN single point with band energies, 2 runs (36 atoms, 90 k-points, spin-polarised): 24 s (bands at 4 k-points) and 60 s (bands at 61 k-points) on 16 vCPUs (AMD EPYC).", "Together these used 94 vCPU-hours."]}}